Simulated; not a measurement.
{"formula": "Al2SeS2", "space_group": "I4_1md", "property": "dielectric response", "method": {"name": "r²SCAN perturbation theory for the field, and r²SCAN+rVV10 finite displacements for the vibrations, at 0 K", "program": "dft", "known_error": "In our tests against measurements, in r²SCAN, electronic permittivities of main-group and closed-shell compounds were typically 4% too high (65 crystals), and static ones under 20 were 4% off (85, mostly measured at room temperature)."}, "notes": ["The indices and the reflectance, at normal incidence, hold well below the gap and above the vibrations, and the polarisability is by Clausius and Mossotti's relation. A single permittivity is a mean over directions, and the single index and the reflectance follow from the mean electronic permittivity. The principal indices are listed lowest first, and the birefringence is their spread.", "Tensors have x along a and y in the plane of a and b, and a Born tensor is that of the atom at its site's listed position, with a row for each direction of the field.", "The listed frequencies are harmonic, at Γ and transverse, with each degenerate set given once. Stability away from Γ wasn't calculated.", "The static permittivity is for a cell that keeps its shape, so it leaves out any part from a piezoelectric strain.", "The remaining notes are on the crystal's structure and ground state.", "The gap in r²SCAN+rVV10 is typically 20 to 30% too narrow, by our tests."], "structure": {"cell": {"a": 6.825, "c": 10.322}, "sites": [["Al", "8b", 0, 0.2252, 0], ["Se", "4a", 0, 0, 0.6149], ["S", "8b", 0, 0.253, 0.219]], "relaxed_in": "r²SCAN+rVV10", "starting_structure": "a calculated one, made by putting other elements into a structure from the Materials Project or the Crystallography Open Database and relaxing it with the learned potential PET-OMat"}, "values": {"static_permittivity": 6.66, "electronic_permittivity": 4.41, "ionic_permittivity": 2.24, "refractive_index": 2.1, "principal_refractive_indices": [2.07, 2.115, 2.115], "birefringence": 0.044, "reflectance_below_the_gap": 0.126, "electronic_polarisability_Å3_per_formula_unit": 15.3, "static_permittivity_tensor": [[6.98, 0, 0], [0, 6.98, 0], [0, 0, 6.01]], "electronic_permittivity_tensor": [[4.47, 0, 0], [0, 4.47, 0], [0, 0, 4.29]], "born_charges_e": [{"site": "Al", "mean": 2.37, "tensor": [[1.68, 0, 0], [0, 3.2, 0.21], [0, 0.64, 2.22]]}, {"site": "Se", "mean": -1.46, "tensor": [[-2.51, 0, 0], [0, -0.71, 0], [0, 0, -1.16]]}, {"site": "S", "mean": -1.64, "tensor": [[-1.81, 0, 0], [0, -1.46, -0.48], [0, -0.46, -1.64]]}], "infrared_active_frequencies_cm-1": [67, 101, 152, 170, 282, 288, 370, 414, 416, 451, 509], "permittivity_that_each_adds": [0.2, 0.14, 0.03, 0.13, 0.0, 0.05, 1.11, 0.33, 0.0, 0.18, 0.06], "other_optical_frequencies_cm-1": [95, 106, 181, 263, 336, 336, 346, 456, 470], "highest_polar_longitudinal_frequency_cm-1": 528}, "ground_state": {"method": "r²SCAN+rVV10", "program": "dft", "energy_above_hull_meV_per_atom": 20, "magnetic_order": "none"}, "notes_on_the_results": {"notes": ["Of the 2.24 that the ions add to the mean permittivity, 1.11 comes from the vibration at 370 cm⁻¹ (kinetic energy 65% Al and 32% S), 0.33 from that at 414 cm⁻¹ (55% S and 45% Al) and 0.20 from that at 67 cm⁻¹ (85% Se). The polar vibrations' mean frequency, weighted by what each adds and taken over inverse squares, is 171 cm⁻¹.", "The lowest optical vibration's kinetic energy is 85% Se, and the highest one's 80% Al and 17% S."]}, "run_times": {"this_property": ["r²SCAN+rVV10 finite-difference Γ-point phonons with their ground state (10 atoms, 75 k-points): 77 s on 4 vCPUs (Intel Xeon 6975P-C).", "r²SCAN DFPT permittivity and Born charges with their ground state (10 atoms, 75 k-points, further k-points of its own for the field's response): 31 s on 4 vCPUs (Intel Xeon 6975P-C).", "Together these used 7.2 vCPU-minutes."]}}